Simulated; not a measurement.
{"series": "Thermal ALD on Cu(111) with chd", "what_changes": "the metal's precursor", "about": "These values are gathered from the members' own records, and the series may have further members that aren't given here. A pair of members is compared in the methods that have both. The methods disagree on it if two put it in opposite orders, each by more than any stated margin, and it's otherwise too close to tell if one is within that margin. Signs are counted likewise. A percentage is null where the mean size is within the margin. Agreement between methods doesn't show that they're right.", "quantities": [{"quantity": "the lowest temperature at which the film grows, limited or not, in K", "methods_and_checks": ["Our own mean-field simulations of thermal ALD on one face of the film, every 25 °C from 50 to 650 °C, with rate constants from plane-wave DFT: rev-vdW-DF2's structures and vibrations, and each functional's single points. Doses are 10 Pa of the precursor for 2 s and 100 Pa of each co-reactant for 10 s. optB88-vdW is close kin to rev-vdW-DF2, and RPBE has no dispersion, which can give a molecule a false barrier to landing. The model has only the film's own surface and buries free carbon only where a quantity says so, so it can miss the decomposition that ends a real window. It assumes that by-products never return, so that an uphill cycle can run, that a dose of Si or B limits itself, and that just one layer of a compound film can react in a cycle, and mixes freely. It also assumes that H and a co-reactant's own species don't crowd the precursor's, though in DFT's layers they do. Many windows rest on that, so a note gives rev-vdW-DF2's value with shared crowding where it differs. Each cycle has its own list of steps, whose choice can change a carbon-bearing precursor's growth hundreds of times, and decide whether there is any. A full layer can jam, since a step's products need their whole size in it, which can give a false lack of growth. Growth can be very sensitive to those sizes: making one residue 7% smaller cut one cycle's a hundredfold, and giving fragments that differ only in H their own sizes, in place of one, moved some onsets by over 200 K, in several functionals alike. Growth counts as the film's where it's near its composition, the precursor doesn't go on depositing with its residues, and no one foreign solid stays favoured, with over one atom a nm² of its foreign elements on the face, through all the doses (in unlimited growth, the precursor's) of the last cycle, or of most of the last ones where they swing. One usually is after some dose, so a real film may be impure. Growth doesn't count as self-limited where a longer dose of the precursor, or of a co-reactant with Al or Zn, was found to raise the deposit steeply, to several layers. All four functionals put every checked deposition from a halide, a carbonyl or RuO4 too far uphill, by about half of its enthalpy's mean size, so a lack of growth, or etching, may be false even where they agree. This model missed our pass mark against published processes (70% of each outcome right, and temperatures within 50 K, better than guessing their median and 75% in order). So did an earlier version, whose cases guided its changes. It ran at its own doses, on flat faces, and is fitted to no case, but wasn't built blind to any. Growth counted, self-limited or not, at any temperature that the paper tried, unless one foreign solid stayed favoured. The figures are rev-vdW-DF2's. Its new cases are too few for a pass. Of 6 processes that grew the metal, it grew it in 3, but all of those are just old cases with one more dose. In 6 that grew an oxide or a nitride, it grew no metal, but nothing else either. For 7 precursors, its temperatures of decomposition were a mean 219 K from the published ones (42% of the absolute temperature; +162 K with its sign), or 120 K (23%; +40 K) if their carbon can become graphite, against 85 K for guessing their median. Many of the published ones are only upper bounds, and one is disputed. On the old cases, which are no test of the changes, it grew the metal in 19 of the 24 that did (RPBE in 4, and rev-vdW-DF2 in 2 if every adsorbate crowds every other), and wrongly in 3 of the 11 that didn't. It was off by 78 K (16%; +58 K) in 18 lowest reported temperatures of growth, against 47 K for guessing, and by 267 K (50%; +255 K) in 8 of decomposition, or 126 K (24%; +37 K) with graphite, against 86 K. Temperatures outside 50 to 650 °C count as those ends, and without graphite 9 of the 15 precursors didn't decompose below 650 °C. Most of the processes that grew the metal burn the ligands of Ru, Rh or Ir, and none confirms the model's growth from a chloride, or of a silicide or an aluminide. The model also missed our pass mark on published processes for Co, Cu, Ni, Pt, W and four nitrides, with no silicide or aluminide among them. They were listed beforehand, but the model was then changed after runs on closely related cycles, and a few weren't calculated. In rev-vdW-DF2 it grew the metal in 13 of 15 that did (7 if every adsorbate crowds every other, and 4 in RPBE), though two of those were only a Cu precursor's own decomposition. The count stayed at 13 until more of nitrogen's steps were added, which made it 14, but that came after these results had been seen, so the gain is no test. It grew the metal in just 2 of 12 more that had been set aside as poorer tests. It grew a conducting nitride in 2 of 10 that did, and only from 450 °C. Of 28 that gave an oxide, another nitride or nothing, it wrongly grew the conductor in 11 (4 with that crowding), and nothing in 14. With O₂ or O₃ as the only co-reactant, all 12 processes of Co, Cu, Ni and W really gave oxides, but it gave the metal in 7. It was off by a mean 122 K (23% of the absolute temperature; +89 K with its sign) in 11 lowest reported temperatures of growth, most of all on the nitrides, against 79 K for guessing their median. In 11 temperatures of decomposition, many only bounds and none on Cu or Ni, it was off by 264 K (51%; +264 K), or 135 K (26%; +84 K) with graphite, against 66 K. Those figures count as 650 °C the 2 that didn't grow below that, and the 7 that didn't decompose (1 with graphite)."], "members": [{"member": "Cu(P(CH3)3)(acac)", "note": "None up to 923 K in RPBE. Perhaps lower in rev-vdW-DF2, r²SCAN+rVV10 and optB88-vdW. The precursor's carbon has no sink in the model's main runs, so any that stays shuts the face, and limits the growth by assumption. A lack of deposition by the precursor alone, or a window's upper end, is therefore no sign that it's stable. In the other limit, if its carbon can also become graphite with no barrier, which may be too easy, the precursor alone first goes on depositing at 50 °C in rev-vdW-DF2. Only bare C atoms and chains become graphite, so any other fragments can jam the face, and delay that by over 100 K. Growth counts as self-limited at 425 to 625 °C in rev-vdW-DF2; 450 to 650 °C in r²SCAN+rVV10; 500 to 625 °C in optB88-vdW, though it's unlimited at a lower temperature. Only thresholds tell the two apart, so it may still rise in step with the dose. At 325 °C in r²SCAN+rVV10 the cycles don't settle, but swing, and their mean is given. Such swings need the model's uniform layer, and may not be real.", "rev-vdW-DF2": 323.0, "r²SCAN+rVV10": 323.0, "optB88-vdW": 323.0}, {"member": "Cu(P(CH3)3)Cp", "note": "None up to 923 K in RPBE. With shared crowding, 648 K. The cycles already deposit from 698 K in optB88-vdW (solid C), and only the favouring of that solid keeps this from counting. How much of it would form wasn't calculated. The model keeps such atoms on top, for another dose to remove, so a real film may be less pure, or that solid. As the precursor lands, a ligand already lets go of much of its hold on the metal, so its binding includes that, and its first barriers aren't those of the whole molecule. Whether a search finds such a form is partly chance, and can make similar precursors' binding differ by over 2 eV. The precursor's carbon has no sink in the model's main runs, so any that stays shuts the face, and limits the growth by assumption. A lack of deposition by the precursor alone, or a window's upper end, is therefore no sign that it's stable. In the other limit, if its carbon can also become graphite with no barrier, which may be too easy, the precursor alone first goes on depositing at 400 °C in rev-vdW-DF2. Only bare C atoms and chains become graphite, so any other fragments can jam the face, and delay that by over 100 K.", "rev-vdW-DF2": 623.0, "r²SCAN+rVV10": 573.0, "optB88-vdW": 723.0}, {"member": "Cu(acac)2", "note": "None up to 923 K in RPBE. Perhaps lower in rev-vdW-DF2. As the precursor lands, a ligand already lets go of much of its hold on the metal, so its binding includes that, and its first barriers aren't those of the whole molecule. Whether a search finds such a form is partly chance, and can make similar precursors' binding differ by over 2 eV. The precursor's carbon has no sink in the model's main runs, so any that stays shuts the face, and limits the growth by assumption. A lack of deposition by the precursor alone, or a window's upper end, is therefore no sign that it's stable. In the other limit, if its carbon can also become graphite with no barrier, which may be too easy, the precursor alone first goes on depositing at 450 °C in rev-vdW-DF2. Only bare C atoms and chains become graphite, so any other fragments can jam the face, and delay that by over 100 K. ", "rev-vdW-DF2": 323.0, "r²SCAN+rVV10": 373.0, "optB88-vdW": 373.0}, {"member": "Cu(dmap)2", "note": "None up to 923 K in RPBE. Perhaps lower in rev-vdW-DF2, r²SCAN+rVV10 and optB88-vdW. Published ALD with this precursor runs at 80 to 175 °C, so any deposition by itself there, and the unlimited growth that follows from it, are probably false. As the precursor lands, a ligand already lets go of much of its hold on the metal, so its binding includes that, and its first barriers aren't those of the whole molecule. Whether a search finds such a form is partly chance, and can make similar precursors' binding differ by over 2 eV. The precursor's carbon has no sink in the model's main runs, so any that stays shuts the face, and limits the growth by assumption. A lack of deposition by the precursor alone, or a window's upper end, is therefore no sign that it's stable. In the other limit, if its carbon can also become graphite with no barrier, which may be too easy, the precursor alone first goes on depositing at 50 °C in rev-vdW-DF2. Only bare C atoms and chains become graphite, so any other fragments can jam the face, and delay that by over 100 K.", "rev-vdW-DF2": 323.0, "r²SCAN+rVV10": 323.0, "optB88-vdW": 323.0}, {"member": "Cu(hfac)(cod)", "note": "None up to 923 K in RPBE. Perhaps lower in rev-vdW-DF2, r²SCAN+rVV10 and optB88-vdW. At 350 °C rev-vdW-DF2 favours solid C after Cu(hfac)(cod), by 1.81 eV an atom. The model keeps such atoms on top, for another dose to remove, so a real film may be less pure, or that solid. As the precursor lands, a ligand already lets go of much of its hold on the metal, so its binding includes that, and its first barriers aren't those of the whole molecule. Whether a search finds such a form is partly chance, and can make similar precursors' binding differ by over 2 eV. The precursor's carbon has no sink in the model's main runs, so any that stays shuts the face, and limits the growth by assumption. A lack of deposition by the precursor alone, or a window's upper end, is therefore no sign that it's stable. In the other limit, if its carbon can also become graphite with no barrier, which may be too easy, the precursor alone first goes on depositing at 50 °C in rev-vdW-DF2. Only bare C atoms and chains become graphite, so any other fragments can jam the face, and delay that by over 100 K. Growth counts as self-limited at 275 to 650 °C in rev-vdW-DF2; 200 to 650 °C in r²SCAN+rVV10; 275 and 350 °C in optB88-vdW, though it's unlimited at a lower temperature. Only thresholds tell the two apart, so it may still rise in step with the dose. ", "rev-vdW-DF2": 323.0, "r²SCAN+rVV10": 323.0, "optB88-vdW": 323.0}, {"member": "Cu(hfac)(vtms)", "note": "None up to 923 K in RPBE. Perhaps lower in rev-vdW-DF2 and optB88-vdW. The model keeps such atoms on top, for another dose to remove, so a real film may be less pure, or that solid. The precursor's carbon has no sink in the model's main runs, so any that stays shuts the face, and limits the growth by assumption. A lack of deposition by the precursor alone, or a window's upper end, is therefore no sign that it's stable. In the other limit, if its carbon can also become graphite with no barrier, which may be too easy, the precursor alone still stops up to 650 °C in rev-vdW-DF2. Other residues, or fragments that don't reach bare C, can still shut the face, so that is no sign of stability either.", "rev-vdW-DF2": 323.0, "r²SCAN+rVV10": 348.0, "optB88-vdW": 323.0}, {"member": "Cu(hfac)2", "note": "None up to 923 K in RPBE. Perhaps lower in rev-vdW-DF2 and optB88-vdW. At 200 °C rev-vdW-DF2 favours solid C after Cu(hfac)2, by 1.97 eV an atom. The model keeps such atoms on top, for another dose to remove, so a real film may be less pure, or that solid. As the precursor lands, a ligand already lets go of much of its hold on the metal, so its binding includes that, and its first barriers aren't those of the whole molecule. Whether a search finds such a form is partly chance, and can make similar precursors' binding differ by over 2 eV. The precursor's carbon has no sink in the model's main runs, so any that stays shuts the face, and limits the growth by assumption. A lack of deposition by the precursor alone, or a window's upper end, is therefore no sign that it's stable. In the other limit, if its carbon can also become graphite with no barrier, which may be too easy, the precursor alone still stops up to 650 °C in rev-vdW-DF2. Other residues, or fragments that don't reach bare C, can still shut the face, so that is no sign of stability either. At 100 °C in r²SCAN+rVV10, where no growth is given, Cu starts to deposit within 200 more cycles, though perhaps not as the pure film. A functional was run so long at one temperature at most, so growth may start late at others too.", "rev-vdW-DF2": 323.0, "r²SCAN+rVV10": 398.0, "optB88-vdW": 323.0}, {"member": "[Cu(Me-amd)]2", "note": "Perhaps lower in rev-vdW-DF2 and r²SCAN+rVV10. With shared crowding, 348 K. As the precursor lands, a ligand already lets go of much of its hold on the metal, so its binding includes that, and its first barriers aren't those of the whole molecule. Whether a search finds such a form is partly chance, and can make similar precursors' binding differ by over 2 eV. The precursor's carbon has no sink in the model's main runs, so any that stays shuts the face, and limits the growth by assumption. A lack of deposition by the precursor alone, or a window's upper end, is therefore no sign that it's stable. In the other limit, if its carbon can also become graphite with no barrier, which may be too easy, the precursor alone first goes on depositing at 125 °C in rev-vdW-DF2. Only bare C atoms and chains become graphite, so any other fragments can jam the face, and delay that by over 100 K. Growth counts as self-limited at 125 °C in optB88-vdW, though it's unlimited at a lower temperature. Only thresholds tell the two apart, so it may still rise in step with the dose.", "rev-vdW-DF2": 323.0, "r²SCAN+rVV10": 323.0, "optB88-vdW": 373.0, "RPBE": 698.0}, {"member": "[Cu(iPr-amd)]2", "note": "None up to 923 K in RPBE. Perhaps lower in rev-vdW-DF2, r²SCAN+rVV10 and optB88-vdW. The cycles already deposit from 923 K in RPBE (solid C), and only the favouring of that solid keeps this from counting. How much of it would form wasn't calculated. As the precursor lands, a ligand already lets go of much of its hold on the metal, so its binding includes that, and its first barriers aren't those of the whole molecule. Whether a search finds such a form is partly chance, and can make similar precursors' binding differ by over 2 eV. The precursor's carbon has no sink in the model's main runs, so any that stays shuts the face, and limits the growth by assumption. A lack of deposition by the precursor alone, or a window's upper end, is therefore no sign that it's stable. In the other limit, if its carbon can also become graphite with no barrier, which may be too easy, the precursor alone first goes on depositing at 50 °C in rev-vdW-DF2. Only bare C atoms and chains become graphite, so any other fragments can jam the face, and delay that by over 100 K.", "rev-vdW-DF2": 323.0, "r²SCAN+rVV10": 323.0, "optB88-vdW": 323.0}, {"member": "[CuCl]3", "note": "None up to 923 K in RPBE. For this halide the functionals may err downhill. rev-vdW-DF2's enthalpy of 1/4 [CuCl]4(g) → Cu(s) + 1/2 Cl2(g) at 25 °C is 0.72 eV, 28% under ωB97M-V's 1.00 (which uses the metal's measured sublimation), and optB88-vdW's is near it. So their growth, above all by the precursor alone, may be false or begin too cold. In rev-vdW-DF2 CuCl's dose is over 10,000 times its vapour pressure at 50 °C, so it would probably just condense there. The model doesn't let it, so any growth there may be false. Growth counts as self-limited at 500 to 575 °C in rev-vdW-DF2; 575 to 600 °C in r²SCAN+rVV10, though it's unlimited at a lower temperature. Only thresholds tell the two apart, so it may still rise in step with the dose.", "rev-vdW-DF2": 748.0, "r²SCAN+rVV10": 798.0, "optB88-vdW": 773.0}, {"member": "[CuI]3", "note": "For this halide the functionals may err downhill. rev-vdW-DF2's enthalpy of 1/4 [CuI]4(g) → Cu(s) + 1/2 I2(g) at 25 °C is 0.16 eV, 62% under ωB97M-V's 0.42 (which uses the metal's measured sublimation), and optB88-vdW's is near it. So their growth, above all by the precursor alone, may be false or begin too cold. In rev-vdW-DF2 CuI's dose is over 10,000 times its vapour pressure at 50 to 175 °C, so it would probably just condense there. The model doesn't let it, so any growth there may be false.", "rev-vdW-DF2": 573.0, "r²SCAN+rVV10": 648.0, "optB88-vdW": 573.0, "RPBE": 548.0}], "agreement": {"margin": 25.0, "all methods but RPBE": {"on_each_member's_sign": {"agree": 11, "disagree": 0}, "on_each_pair's_order": {"agree": 26, "disagree": 2, "too_close_to_tell": 27}}, "all methods": {"on_each_member's_sign": {"agree": 11, "disagree": 0}, "on_each_pair's_order": {"agree": 25, "disagree": 3, "too_close_to_tell": 27}}, "r²SCAN+rVV10 against rev-vdW-DF2": {"on_each_member's_sign": {"agree": 11, "disagree": 0}, "on_each_pair's_order": {"agree": 26, "disagree": 1, "too_close_to_tell": 28}, "mean_difference": 20.5, "mean_absolute_difference_as_percent_of_the_mean_size": 7.2, "mean_absolute_difference_in_changes_between_members_as_percent_of_their_mean_size": 29.4}, "optB88-vdW against rev-vdW-DF2": {"on_each_member's_sign": {"agree": 11, "disagree": 0}, "on_each_pair's_order": {"agree": 27, "disagree": 0, "too_close_to_tell": 28}, "mean_difference": 20.5, "mean_absolute_difference_as_percent_of_the_mean_size": 5.0, "mean_absolute_difference_in_changes_between_members_as_percent_of_their_mean_size": 22.1}, "RPBE against rev-vdW-DF2": {"on_each_member's_sign": {"agree": 2, "disagree": 0}, "on_each_pair's_order": {"agree": 0, "disagree": 1}, "mean_difference": 175.0, "mean_absolute_difference_as_percent_of_the_mean_size": 44.6, "mean_absolute_difference_in_changes_between_members_as_percent_of_their_mean_size": 160.0}}}, {"quantity": "the lowest temperature at which the precursor by itself goes on depositing its metal, or a carbide, nitride, oxide or phosphide of it, in K", "methods_and_checks": ["Our own mean-field simulations of thermal ALD on one face of the film, every 25 °C from 50 to 650 °C, with rate constants from plane-wave DFT: rev-vdW-DF2's structures and vibrations, and each functional's single points. Doses are 10 Pa of the precursor for 2 s and 100 Pa of each co-reactant for 10 s. optB88-vdW is close kin to rev-vdW-DF2, and RPBE has no dispersion, which can give a molecule a false barrier to landing. The model has only the film's own surface and buries free carbon only where a quantity says so, so it can miss the decomposition that ends a real window. It assumes that by-products never return, so that an uphill cycle can run, that a dose of Si or B limits itself, and that just one layer of a compound film can react in a cycle, and mixes freely. It also assumes that H and a co-reactant's own species don't crowd the precursor's, though in DFT's layers they do. Many windows rest on that, so a note gives rev-vdW-DF2's value with shared crowding where it differs. Each cycle has its own list of steps, whose choice can change a carbon-bearing precursor's growth hundreds of times, and decide whether there is any. A full layer can jam, since a step's products need their whole size in it, which can give a false lack of growth. Growth can be very sensitive to those sizes: making one residue 7% smaller cut one cycle's a hundredfold, and giving fragments that differ only in H their own sizes, in place of one, moved some onsets by over 200 K, in several functionals alike. Growth counts as the film's where it's near its composition, the precursor doesn't go on depositing with its residues, and no one foreign solid stays favoured, with over one atom a nm² of its foreign elements on the face, through all the doses (in unlimited growth, the precursor's) of the last cycle, or of most of the last ones where they swing. One usually is after some dose, so a real film may be impure. Growth doesn't count as self-limited where a longer dose of the precursor, or of a co-reactant with Al or Zn, was found to raise the deposit steeply, to several layers. All four functionals put every checked deposition from a halide, a carbonyl or RuO4 too far uphill, by about half of its enthalpy's mean size, so a lack of growth, or etching, may be false even where they agree. This model missed our pass mark against published processes (70% of each outcome right, and temperatures within 50 K, better than guessing their median and 75% in order). So did an earlier version, whose cases guided its changes. It ran at its own doses, on flat faces, and is fitted to no case, but wasn't built blind to any. Growth counted, self-limited or not, at any temperature that the paper tried, unless one foreign solid stayed favoured. The figures are rev-vdW-DF2's. Its new cases are too few for a pass. Of 6 processes that grew the metal, it grew it in 3, but all of those are just old cases with one more dose. In 6 that grew an oxide or a nitride, it grew no metal, but nothing else either. For 7 precursors, its temperatures of decomposition were a mean 219 K from the published ones (42% of the absolute temperature; +162 K with its sign), or 120 K (23%; +40 K) if their carbon can become graphite, against 85 K for guessing their median. Many of the published ones are only upper bounds, and one is disputed. On the old cases, which are no test of the changes, it grew the metal in 19 of the 24 that did (RPBE in 4, and rev-vdW-DF2 in 2 if every adsorbate crowds every other), and wrongly in 3 of the 11 that didn't. It was off by 78 K (16%; +58 K) in 18 lowest reported temperatures of growth, against 47 K for guessing, and by 267 K (50%; +255 K) in 8 of decomposition, or 126 K (24%; +37 K) with graphite, against 86 K. Temperatures outside 50 to 650 °C count as those ends, and without graphite 9 of the 15 precursors didn't decompose below 650 °C. Most of the processes that grew the metal burn the ligands of Ru, Rh or Ir, and none confirms the model's growth from a chloride, or of a silicide or an aluminide. The model also missed our pass mark on published processes for Co, Cu, Ni, Pt, W and four nitrides, with no silicide or aluminide among them. They were listed beforehand, but the model was then changed after runs on closely related cycles, and a few weren't calculated. In rev-vdW-DF2 it grew the metal in 13 of 15 that did (7 if every adsorbate crowds every other, and 4 in RPBE), though two of those were only a Cu precursor's own decomposition. The count stayed at 13 until more of nitrogen's steps were added, which made it 14, but that came after these results had been seen, so the gain is no test. It grew the metal in just 2 of 12 more that had been set aside as poorer tests. It grew a conducting nitride in 2 of 10 that did, and only from 450 °C. Of 28 that gave an oxide, another nitride or nothing, it wrongly grew the conductor in 11 (4 with that crowding), and nothing in 14. With O₂ or O₃ as the only co-reactant, all 12 processes of Co, Cu, Ni and W really gave oxides, but it gave the metal in 7. It was off by a mean 122 K (23% of the absolute temperature; +89 K with its sign) in 11 lowest reported temperatures of growth, most of all on the nitrides, against 79 K for guessing their median. In 11 temperatures of decomposition, many only bounds and none on Cu or Ni, it was off by 264 K (51%; +264 K), or 135 K (26%; +84 K) with graphite, against 66 K. Those figures count as 650 °C the 2 that didn't grow below that, and the 7 that didn't decompose (1 with graphite)."], "members": [{"member": "Cu(P(CH3)3)(acac)", "note": "No temperature can be given in RPBE. Perhaps lower in rev-vdW-DF2, r²SCAN+rVV10 and optB88-vdW. The precursor's carbon has no sink in the model's main runs, so any that stays shuts the face, and limits the growth by assumption. A lack of deposition by the precursor alone, or a window's upper end, is therefore no sign that it's stable. In the other limit, if its carbon can also become graphite with no barrier, which may be too easy, the precursor alone first goes on depositing at 50 °C in rev-vdW-DF2. Only bare C atoms and chains become graphite, so any other fragments can jam the face, and delay that by over 100 K.", "rev-vdW-DF2": 323.0, "r²SCAN+rVV10": 323.0, "optB88-vdW": 323.0}, {"member": "Cu(P(CH3)3)Cp", "note": "No temperature can be given in rev-vdW-DF2, r²SCAN+rVV10, optB88-vdW and RPBE. As the precursor lands, a ligand already lets go of much of its hold on the metal, so its binding includes that, and its first barriers aren't those of the whole molecule. Whether a search finds such a form is partly chance, and can make similar precursors' binding differ by over 2 eV. The precursor's carbon has no sink in the model's main runs, so any that stays shuts the face, and limits the growth by assumption. A lack of deposition by the precursor alone, or a window's upper end, is therefore no sign that it's stable. In the other limit, if its carbon can also become graphite with no barrier, which may be too easy, the precursor alone first goes on depositing at 400 °C in rev-vdW-DF2. Only bare C atoms and chains become graphite, so any other fragments can jam the face, and delay that by over 100 K."}, {"member": "Cu(acac)2", "note": "No temperature can be given in RPBE. With shared crowding, none. As the precursor lands, a ligand already lets go of much of its hold on the metal, so its binding includes that, and its first barriers aren't those of the whole molecule. Whether a search finds such a form is partly chance, and can make similar precursors' binding differ by over 2 eV. The precursor's carbon has no sink in the model's main runs, so any that stays shuts the face, and limits the growth by assumption. A lack of deposition by the precursor alone, or a window's upper end, is therefore no sign that it's stable. In the other limit, if its carbon can also become graphite with no barrier, which may be too easy, the precursor alone first goes on depositing at 450 °C in rev-vdW-DF2. Only bare C atoms and chains become graphite, so any other fragments can jam the face, and delay that by over 100 K.", "rev-vdW-DF2": 923.0, "r²SCAN+rVV10": 923.0, "optB88-vdW": 923.0}, {"member": "Cu(dmap)2", "note": "No temperature can be given in RPBE. Perhaps lower in rev-vdW-DF2, r²SCAN+rVV10 and optB88-vdW. Published ALD with this precursor runs at 80 to 175 °C, so any deposition by itself there, and the unlimited growth that follows from it, are probably false. As the precursor lands, a ligand already lets go of much of its hold on the metal, so its binding includes that, and its first barriers aren't those of the whole molecule. Whether a search finds such a form is partly chance, and can make similar precursors' binding differ by over 2 eV. The precursor's carbon has no sink in the model's main runs, so any that stays shuts the face, and limits the growth by assumption. A lack of deposition by the precursor alone, or a window's upper end, is therefore no sign that it's stable. In the other limit, if its carbon can also become graphite with no barrier, which may be too easy, the precursor alone first goes on depositing at 50 °C in rev-vdW-DF2. Only bare C atoms and chains become graphite, so any other fragments can jam the face, and delay that by over 100 K.", "rev-vdW-DF2": 323.0, "r²SCAN+rVV10": 323.0, "optB88-vdW": 323.0}, {"member": "Cu(hfac)(cod)", "note": "No temperature can be given in RPBE. Perhaps lower in rev-vdW-DF2, r²SCAN+rVV10 and optB88-vdW. As the precursor lands, a ligand already lets go of much of its hold on the metal, so its binding includes that, and its first barriers aren't those of the whole molecule. Whether a search finds such a form is partly chance, and can make similar precursors' binding differ by over 2 eV. The precursor's carbon has no sink in the model's main runs, so any that stays shuts the face, and limits the growth by assumption. A lack of deposition by the precursor alone, or a window's upper end, is therefore no sign that it's stable. In the other limit, if its carbon can also become graphite with no barrier, which may be too easy, the precursor alone first goes on depositing at 50 °C in rev-vdW-DF2. Only bare C atoms and chains become graphite, so any other fragments can jam the face, and delay that by over 100 K.", "rev-vdW-DF2": 323.0, "r²SCAN+rVV10": 323.0, "optB88-vdW": 323.0}, {"member": "Cu(hfac)(vtms)", "note": "No temperature can be given in rev-vdW-DF2, r²SCAN+rVV10, optB88-vdW and RPBE. The precursor's carbon has no sink in the model's main runs, so any that stays shuts the face, and limits the growth by assumption. A lack of deposition by the precursor alone, or a window's upper end, is therefore no sign that it's stable. In the other limit, if its carbon can also become graphite with no barrier, which may be too easy, the precursor alone still stops up to 650 °C in rev-vdW-DF2. Other residues, or fragments that don't reach bare C, can still shut the face, so that is no sign of stability either."}, {"member": "Cu(hfac)2", "note": "No temperature can be given in rev-vdW-DF2, r²SCAN+rVV10, optB88-vdW and RPBE. As the precursor lands, a ligand already lets go of much of its hold on the metal, so its binding includes that, and its first barriers aren't those of the whole molecule. Whether a search finds such a form is partly chance, and can make similar precursors' binding differ by over 2 eV. The precursor's carbon has no sink in the model's main runs, so any that stays shuts the face, and limits the growth by assumption. A lack of deposition by the precursor alone, or a window's upper end, is therefore no sign that it's stable. In the other limit, if its carbon can also become graphite with no barrier, which may be too easy, the precursor alone still stops up to 650 °C in rev-vdW-DF2. Other residues, or fragments that don't reach bare C, can still shut the face, so that is no sign of stability either."}, {"member": "[Cu(Me-amd)]2", "note": "As the precursor lands, a ligand already lets go of much of its hold on the metal, so its binding includes that, and its first barriers aren't those of the whole molecule. Whether a search finds such a form is partly chance, and can make similar precursors' binding differ by over 2 eV. The precursor's carbon has no sink in the model's main runs, so any that stays shuts the face, and limits the growth by assumption. A lack of deposition by the precursor alone, or a window's upper end, is therefore no sign that it's stable. In the other limit, if its carbon can also become graphite with no barrier, which may be too easy, the precursor alone first goes on depositing at 125 °C in rev-vdW-DF2. Only bare C atoms and chains become graphite, so any other fragments can jam the face, and delay that by over 100 K.", "rev-vdW-DF2": 398.0, "r²SCAN+rVV10": 348.0, "optB88-vdW": 398.0, "RPBE": 698.0}, {"member": "[Cu(iPr-amd)]2", "note": "No temperature can be given in RPBE. Perhaps lower in rev-vdW-DF2, r²SCAN+rVV10 and optB88-vdW. As the precursor lands, a ligand already lets go of much of its hold on the metal, so its binding includes that, and its first barriers aren't those of the whole molecule. Whether a search finds such a form is partly chance, and can make similar precursors' binding differ by over 2 eV. The precursor's carbon has no sink in the model's main runs, so any that stays shuts the face, and limits the growth by assumption. A lack of deposition by the precursor alone, or a window's upper end, is therefore no sign that it's stable. In the other limit, if its carbon can also become graphite with no barrier, which may be too easy, the precursor alone first goes on depositing at 50 °C in rev-vdW-DF2. Only bare C atoms and chains become graphite, so any other fragments can jam the face, and delay that by over 100 K.", "rev-vdW-DF2": 323.0, "r²SCAN+rVV10": 323.0, "optB88-vdW": 323.0}, {"member": "[CuCl]3", "note": "None up to 923 K in RPBE. For this halide the functionals may err downhill. rev-vdW-DF2's enthalpy of 1/4 [CuCl]4(g) → Cu(s) + 1/2 Cl2(g) at 25 °C is 0.72 eV, 28% under ωB97M-V's 1.00 (which uses the metal's measured sublimation), and optB88-vdW's is near it. So their growth, above all by the precursor alone, may be false or begin too cold. In rev-vdW-DF2 CuCl's dose is over 10,000 times its vapour pressure at 50 °C, so it would probably just condense there. The model doesn't let it, so any growth there may be false.", "rev-vdW-DF2": 773.0, "r²SCAN+rVV10": 798.0, "optB88-vdW": 798.0}, {"member": "[CuI]3", "note": "For this halide the functionals may err downhill. rev-vdW-DF2's enthalpy of 1/4 [CuI]4(g) → Cu(s) + 1/2 I2(g) at 25 °C is 0.16 eV, 62% under ωB97M-V's 0.42 (which uses the metal's measured sublimation), and optB88-vdW's is near it. So their growth, above all by the precursor alone, may be false or begin too cold. In rev-vdW-DF2 CuI's dose is over 10,000 times its vapour pressure at 50 to 175 °C, so it would probably just condense there. The model doesn't let it, so any growth there may be false.", "rev-vdW-DF2": 598.0, "r²SCAN+rVV10": 673.0, "optB88-vdW": 598.0, "RPBE": 548.0}], "agreement": {"margin": 25.0, "all methods but RPBE": {"on_each_member's_sign": {"agree": 8, "disagree": 0}, "on_each_pair's_order": {"agree": 18, "disagree": 0, "too_close_to_tell": 10}}, "all methods": {"on_each_member's_sign": {"agree": 8, "disagree": 0}, "on_each_pair's_order": {"agree": 17, "disagree": 1, "too_close_to_tell": 10}}, "r²SCAN+rVV10 against rev-vdW-DF2": {"on_each_member's_sign": {"agree": 8, "disagree": 0}, "on_each_pair's_order": {"agree": 18, "disagree": 0, "too_close_to_tell": 10}, "mean_difference": 6.25, "mean_absolute_difference_as_percent_of_the_mean_size": 3.8, "mean_absolute_difference_in_changes_between_members_as_percent_of_their_mean_size": 13.6}, "optB88-vdW against rev-vdW-DF2": {"on_each_member's_sign": {"agree": 8, "disagree": 0}, "on_each_pair's_order": {"agree": 22, "disagree": 0, "too_close_to_tell": 6}, "mean_difference": 3.12, "mean_absolute_difference_as_percent_of_the_mean_size": 0.6, "mean_absolute_difference_in_changes_between_members_as_percent_of_their_mean_size": 2.4}, "RPBE against rev-vdW-DF2": {"on_each_member's_sign": {"agree": 2, "disagree": 0}, "on_each_pair's_order": {"agree": 0, "disagree": 1}, "mean_difference": 125.0, "mean_absolute_difference_as_percent_of_the_mean_size": 35.1, "mean_absolute_difference_in_changes_between_members_as_percent_of_their_mean_size": 175.0}}}, {"quantity": "the lowest temperature at which one dose of the precursor by itself leaves a C atom a nm² in broken ligands, in K", "methods_and_checks": ["Our own mean-field simulations of thermal ALD on one face of the film, every 25 °C from 50 to 650 °C, with rate constants from plane-wave DFT: rev-vdW-DF2's structures and vibrations, and each functional's single points. Doses are 10 Pa of the precursor for 2 s and 100 Pa of each co-reactant for 10 s. optB88-vdW is close kin to rev-vdW-DF2, and RPBE has no dispersion, which can give a molecule a false barrier to landing. The model has only the film's own surface and buries free carbon only where a quantity says so, so it can miss the decomposition that ends a real window. It assumes that by-products never return, so that an uphill cycle can run, that a dose of Si or B limits itself, and that just one layer of a compound film can react in a cycle, and mixes freely. It also assumes that H and a co-reactant's own species don't crowd the precursor's, though in DFT's layers they do. Many windows rest on that, so a note gives rev-vdW-DF2's value with shared crowding where it differs. Each cycle has its own list of steps, whose choice can change a carbon-bearing precursor's growth hundreds of times, and decide whether there is any. A full layer can jam, since a step's products need their whole size in it, which can give a false lack of growth. Growth can be very sensitive to those sizes: making one residue 7% smaller cut one cycle's a hundredfold, and giving fragments that differ only in H their own sizes, in place of one, moved some onsets by over 200 K, in several functionals alike. Growth counts as the film's where it's near its composition, the precursor doesn't go on depositing with its residues, and no one foreign solid stays favoured, with over one atom a nm² of its foreign elements on the face, through all the doses (in unlimited growth, the precursor's) of the last cycle, or of most of the last ones where they swing. One usually is after some dose, so a real film may be impure. Growth doesn't count as self-limited where a longer dose of the precursor, or of a co-reactant with Al or Zn, was found to raise the deposit steeply, to several layers. All four functionals put every checked deposition from a halide, a carbonyl or RuO4 too far uphill, by about half of its enthalpy's mean size, so a lack of growth, or etching, may be false even where they agree. This model missed our pass mark against published processes (70% of each outcome right, and temperatures within 50 K, better than guessing their median and 75% in order). So did an earlier version, whose cases guided its changes. It ran at its own doses, on flat faces, and is fitted to no case, but wasn't built blind to any. Growth counted, self-limited or not, at any temperature that the paper tried, unless one foreign solid stayed favoured. The figures are rev-vdW-DF2's. Its new cases are too few for a pass. Of 6 processes that grew the metal, it grew it in 3, but all of those are just old cases with one more dose. In 6 that grew an oxide or a nitride, it grew no metal, but nothing else either. For 7 precursors, its temperatures of decomposition were a mean 219 K from the published ones (42% of the absolute temperature; +162 K with its sign), or 120 K (23%; +40 K) if their carbon can become graphite, against 85 K for guessing their median. Many of the published ones are only upper bounds, and one is disputed. On the old cases, which are no test of the changes, it grew the metal in 19 of the 24 that did (RPBE in 4, and rev-vdW-DF2 in 2 if every adsorbate crowds every other), and wrongly in 3 of the 11 that didn't. It was off by 78 K (16%; +58 K) in 18 lowest reported temperatures of growth, against 47 K for guessing, and by 267 K (50%; +255 K) in 8 of decomposition, or 126 K (24%; +37 K) with graphite, against 86 K. Temperatures outside 50 to 650 °C count as those ends, and without graphite 9 of the 15 precursors didn't decompose below 650 °C. Most of the processes that grew the metal burn the ligands of Ru, Rh or Ir, and none confirms the model's growth from a chloride, or of a silicide or an aluminide. The model also missed our pass mark on published processes for Co, Cu, Ni, Pt, W and four nitrides, with no silicide or aluminide among them. They were listed beforehand, but the model was then changed after runs on closely related cycles, and a few weren't calculated. In rev-vdW-DF2 it grew the metal in 13 of 15 that did (7 if every adsorbate crowds every other, and 4 in RPBE), though two of those were only a Cu precursor's own decomposition. The count stayed at 13 until more of nitrogen's steps were added, which made it 14, but that came after these results had been seen, so the gain is no test. It grew the metal in just 2 of 12 more that had been set aside as poorer tests. It grew a conducting nitride in 2 of 10 that did, and only from 450 °C. Of 28 that gave an oxide, another nitride or nothing, it wrongly grew the conductor in 11 (4 with that crowding), and nothing in 14. With O₂ or O₃ as the only co-reactant, all 12 processes of Co, Cu, Ni and W really gave oxides, but it gave the metal in 7. It was off by a mean 122 K (23% of the absolute temperature; +89 K with its sign) in 11 lowest reported temperatures of growth, most of all on the nitrides, against 79 K for guessing their median. In 11 temperatures of decomposition, many only bounds and none on Cu or Ni, it was off by 264 K (51%; +264 K), or 135 K (26%; +84 K) with graphite, against 66 K. Those figures count as 650 °C the 2 that didn't grow below that, and the 7 that didn't decompose (1 with graphite)."], "members": [{"member": "Cu(P(CH3)3)(acac)", "note": "None up to 923 K in RPBE. Perhaps lower in r²SCAN+rVV10. The precursor's carbon has no sink in the model's main runs, so any that stays shuts the face, and limits the growth by assumption. A lack of deposition by the precursor alone, or a window's upper end, is therefore no sign that it's stable. In the other limit, if its carbon can also become graphite with no barrier, which may be too easy, the precursor alone first goes on depositing at 50 °C in rev-vdW-DF2. Only bare C atoms and chains become graphite, so any other fragments can jam the face, and delay that by over 100 K.", "rev-vdW-DF2": 398.0, "r²SCAN+rVV10": 323.0, "optB88-vdW": 448.0}, {"member": "Cu(P(CH3)3)Cp", "note": "None up to 923 K in RPBE. With shared crowding, 623 K. As the precursor lands, a ligand already lets go of much of its hold on the metal, so its binding includes that, and its first barriers aren't those of the whole molecule. Whether a search finds such a form is partly chance, and can make similar precursors' binding differ by over 2 eV. The precursor's carbon has no sink in the model's main runs, so any that stays shuts the face, and limits the growth by assumption. A lack of deposition by the precursor alone, or a window's upper end, is therefore no sign that it's stable. In the other limit, if its carbon can also become graphite with no barrier, which may be too easy, the precursor alone first goes on depositing at 400 °C in rev-vdW-DF2. Only bare C atoms and chains become graphite, so any other fragments can jam the face, and delay that by over 100 K.", "rev-vdW-DF2": 598.0, "r²SCAN+rVV10": 598.0, "optB88-vdW": 623.0}, {"member": "Cu(acac)2", "note": "None up to 923 K in RPBE. Perhaps lower in r²SCAN+rVV10. As the precursor lands, a ligand already lets go of much of its hold on the metal, so its binding includes that, and its first barriers aren't those of the whole molecule. Whether a search finds such a form is partly chance, and can make similar precursors' binding differ by over 2 eV. The precursor's carbon has no sink in the model's main runs, so any that stays shuts the face, and limits the growth by assumption. A lack of deposition by the precursor alone, or a window's upper end, is therefore no sign that it's stable. In the other limit, if its carbon can also become graphite with no barrier, which may be too easy, the precursor alone first goes on depositing at 450 °C in rev-vdW-DF2. Only bare C atoms and chains become graphite, so any other fragments can jam the face, and delay that by over 100 K.", "rev-vdW-DF2": 398.0, "r²SCAN+rVV10": 323.0, "optB88-vdW": 448.0}, {"member": "Cu(dmap)2", "note": "None up to 923 K in rev-vdW-DF2, optB88-vdW and RPBE. Published ALD with this precursor runs at 80 to 175 °C, so any deposition by itself there, and the unlimited growth that follows from it, are probably false. As the precursor lands, a ligand already lets go of much of its hold on the metal, so its binding includes that, and its first barriers aren't those of the whole molecule. Whether a search finds such a form is partly chance, and can make similar precursors' binding differ by over 2 eV. The precursor's carbon has no sink in the model's main runs, so any that stays shuts the face, and limits the growth by assumption. A lack of deposition by the precursor alone, or a window's upper end, is therefore no sign that it's stable. In the other limit, if its carbon can also become graphite with no barrier, which may be too easy, the precursor alone first goes on depositing at 50 °C in rev-vdW-DF2. Only bare C atoms and chains become graphite, so any other fragments can jam the face, and delay that by over 100 K.", "r²SCAN+rVV10": 698.0}, {"member": "Cu(hfac)(cod)", "note": "None up to 923 K in RPBE. As the precursor lands, a ligand already lets go of much of its hold on the metal, so its binding includes that, and its first barriers aren't those of the whole molecule. Whether a search finds such a form is partly chance, and can make similar precursors' binding differ by over 2 eV. The precursor's carbon has no sink in the model's main runs, so any that stays shuts the face, and limits the growth by assumption. A lack of deposition by the precursor alone, or a window's upper end, is therefore no sign that it's stable. In the other limit, if its carbon can also become graphite with no barrier, which may be too easy, the precursor alone first goes on depositing at 50 °C in rev-vdW-DF2. Only bare C atoms and chains become graphite, so any other fragments can jam the face, and delay that by over 100 K.", "rev-vdW-DF2": 373.0, "r²SCAN+rVV10": 348.0, "optB88-vdW": 398.0}, {"member": "Cu(hfac)(vtms)", "note": "None up to 923 K in RPBE. The precursor's carbon has no sink in the model's main runs, so any that stays shuts the face, and limits the growth by assumption. A lack of deposition by the precursor alone, or a window's upper end, is therefore no sign that it's stable. In the other limit, if its carbon can also become graphite with no barrier, which may be too easy, the precursor alone still stops up to 650 °C in rev-vdW-DF2. Other residues, or fragments that don't reach bare C, can still shut the face, so that is no sign of stability either.", "rev-vdW-DF2": 373.0, "r²SCAN+rVV10": 348.0, "optB88-vdW": 398.0}, {"member": "Cu(hfac)2", "note": "None up to 923 K in RPBE. As the precursor lands, a ligand already lets go of much of its hold on the metal, so its binding includes that, and its first barriers aren't those of the whole molecule. Whether a search finds such a form is partly chance, and can make similar precursors' binding differ by over 2 eV. The precursor's carbon has no sink in the model's main runs, so any that stays shuts the face, and limits the growth by assumption. A lack of deposition by the precursor alone, or a window's upper end, is therefore no sign that it's stable. In the other limit, if its carbon can also become graphite with no barrier, which may be too easy, the precursor alone still stops up to 650 °C in rev-vdW-DF2. Other residues, or fragments that don't reach bare C, can still shut the face, so that is no sign of stability either.", "rev-vdW-DF2": 373.0, "r²SCAN+rVV10": 373.0, "optB88-vdW": 398.0}, {"member": "[Cu(Me-amd)]2", "note": "None up to 923 K in RPBE. As the precursor lands, a ligand already lets go of much of its hold on the metal, so its binding includes that, and its first barriers aren't those of the whole molecule. Whether a search finds such a form is partly chance, and can make similar precursors' binding differ by over 2 eV. The precursor's carbon has no sink in the model's main runs, so any that stays shuts the face, and limits the growth by assumption. A lack of deposition by the precursor alone, or a window's upper end, is therefore no sign that it's stable. In the other limit, if its carbon can also become graphite with no barrier, which may be too easy, the precursor alone first goes on depositing at 125 °C in rev-vdW-DF2. Only bare C atoms and chains become graphite, so any other fragments can jam the face, and delay that by over 100 K.", "rev-vdW-DF2": 398.0, "r²SCAN+rVV10": 423.0, "optB88-vdW": 698.0}, {"member": "[Cu(iPr-amd)]2", "note": "Perhaps lower in rev-vdW-DF2 and r²SCAN+rVV10. As the precursor lands, a ligand already lets go of much of its hold on the metal, so its binding includes that, and its first barriers aren't those of the whole molecule. Whether a search finds such a form is partly chance, and can make similar precursors' binding differ by over 2 eV. The precursor's carbon has no sink in the model's main runs, so any that stays shuts the face, and limits the growth by assumption. A lack of deposition by the precursor alone, or a window's upper end, is therefore no sign that it's stable. In the other limit, if its carbon can also become graphite with no barrier, which may be too easy, the precursor alone first goes on depositing at 50 °C in rev-vdW-DF2. Only bare C atoms and chains become graphite, so any other fragments can jam the face, and delay that by over 100 K.", "rev-vdW-DF2": 323.0, "r²SCAN+rVV10": 323.0, "optB88-vdW": 348.0, "RPBE": 723.0}], "agreement": {"margin": 25.0, "all methods but RPBE": {"on_each_member's_sign": {"agree": 8, "disagree": 0}, "on_each_pair's_order": {"agree": 8, "disagree": 3, "too_close_to_tell": 17}}, "all methods": {"on_each_member's_sign": {"agree": 8, "disagree": 0}, "on_each_pair's_order": {"agree": 8, "disagree": 3, "too_close_to_tell": 17}}, "rev-vdW-DF2 against r²SCAN+rVV10": {"on_each_member's_sign": {"agree": 8, "disagree": 0}, "on_each_pair's_order": {"agree": 9, "disagree": 0, "too_close_to_tell": 19}, "mean_difference": 21.9, "mean_absolute_difference_as_percent_of_the_mean_size": 7.4, "mean_absolute_difference_in_changes_between_members_as_percent_of_their_mean_size": 45.6}, "optB88-vdW against r²SCAN+rVV10": {"on_each_member's_sign": {"agree": 8, "disagree": 0}, "on_each_pair's_order": {"agree": 13, "disagree": 3, "too_close_to_tell": 12}, "mean_difference": 87.5, "mean_absolute_difference_as_percent_of_the_mean_size": 22.9, "mean_absolute_difference_in_changes_between_members_as_percent_of_their_mean_size": 99.0}}}, {"quantity": "the lowest temperature at which the precursor by itself goes on depositing if its carbon can also become graphite with no barrier, in K", "methods_and_checks": ["Our own mean-field simulations of thermal ALD on one face of the film, every 25 °C from 50 to 650 °C, with rate constants from plane-wave DFT: rev-vdW-DF2's structures and vibrations, and each functional's single points. Doses are 10 Pa of the precursor for 2 s and 100 Pa of each co-reactant for 10 s. optB88-vdW is close kin to rev-vdW-DF2, and RPBE has no dispersion, which can give a molecule a false barrier to landing. The model has only the film's own surface and buries free carbon only where a quantity says so, so it can miss the decomposition that ends a real window. It assumes that by-products never return, so that an uphill cycle can run, that a dose of Si or B limits itself, and that just one layer of a compound film can react in a cycle, and mixes freely. It also assumes that H and a co-reactant's own species don't crowd the precursor's, though in DFT's layers they do. Many windows rest on that, so a note gives rev-vdW-DF2's value with shared crowding where it differs. Each cycle has its own list of steps, whose choice can change a carbon-bearing precursor's growth hundreds of times, and decide whether there is any. A full layer can jam, since a step's products need their whole size in it, which can give a false lack of growth. Growth can be very sensitive to those sizes: making one residue 7% smaller cut one cycle's a hundredfold, and giving fragments that differ only in H their own sizes, in place of one, moved some onsets by over 200 K, in several functionals alike. Growth counts as the film's where it's near its composition, the precursor doesn't go on depositing with its residues, and no one foreign solid stays favoured, with over one atom a nm² of its foreign elements on the face, through all the doses (in unlimited growth, the precursor's) of the last cycle, or of most of the last ones where they swing. One usually is after some dose, so a real film may be impure. Growth doesn't count as self-limited where a longer dose of the precursor, or of a co-reactant with Al or Zn, was found to raise the deposit steeply, to several layers. All four functionals put every checked deposition from a halide, a carbonyl or RuO4 too far uphill, by about half of its enthalpy's mean size, so a lack of growth, or etching, may be false even where they agree. This model missed our pass mark against published processes (70% of each outcome right, and temperatures within 50 K, better than guessing their median and 75% in order). So did an earlier version, whose cases guided its changes. It ran at its own doses, on flat faces, and is fitted to no case, but wasn't built blind to any. Growth counted, self-limited or not, at any temperature that the paper tried, unless one foreign solid stayed favoured. The figures are rev-vdW-DF2's. Its new cases are too few for a pass. Of 6 processes that grew the metal, it grew it in 3, but all of those are just old cases with one more dose. In 6 that grew an oxide or a nitride, it grew no metal, but nothing else either. For 7 precursors, its temperatures of decomposition were a mean 219 K from the published ones (42% of the absolute temperature; +162 K with its sign), or 120 K (23%; +40 K) if their carbon can become graphite, against 85 K for guessing their median. Many of the published ones are only upper bounds, and one is disputed. On the old cases, which are no test of the changes, it grew the metal in 19 of the 24 that did (RPBE in 4, and rev-vdW-DF2 in 2 if every adsorbate crowds every other), and wrongly in 3 of the 11 that didn't. It was off by 78 K (16%; +58 K) in 18 lowest reported temperatures of growth, against 47 K for guessing, and by 267 K (50%; +255 K) in 8 of decomposition, or 126 K (24%; +37 K) with graphite, against 86 K. Temperatures outside 50 to 650 °C count as those ends, and without graphite 9 of the 15 precursors didn't decompose below 650 °C. Most of the processes that grew the metal burn the ligands of Ru, Rh or Ir, and none confirms the model's growth from a chloride, or of a silicide or an aluminide. The model also missed our pass mark on published processes for Co, Cu, Ni, Pt, W and four nitrides, with no silicide or aluminide among them. They were listed beforehand, but the model was then changed after runs on closely related cycles, and a few weren't calculated. In rev-vdW-DF2 it grew the metal in 13 of 15 that did (7 if every adsorbate crowds every other, and 4 in RPBE), though two of those were only a Cu precursor's own decomposition. The count stayed at 13 until more of nitrogen's steps were added, which made it 14, but that came after these results had been seen, so the gain is no test. It grew the metal in just 2 of 12 more that had been set aside as poorer tests. It grew a conducting nitride in 2 of 10 that did, and only from 450 °C. Of 28 that gave an oxide, another nitride or nothing, it wrongly grew the conductor in 11 (4 with that crowding), and nothing in 14. With O₂ or O₃ as the only co-reactant, all 12 processes of Co, Cu, Ni and W really gave oxides, but it gave the metal in 7. It was off by a mean 122 K (23% of the absolute temperature; +89 K with its sign) in 11 lowest reported temperatures of growth, most of all on the nitrides, against 79 K for guessing their median. In 11 temperatures of decomposition, many only bounds and none on Cu or Ni, it was off by 264 K (51%; +264 K), or 135 K (26%; +84 K) with graphite, against 66 K. Those figures count as 650 °C the 2 that didn't grow below that, and the 7 that didn't decompose (1 with graphite)."], "members": [{"member": "Cu(P(CH3)3)(acac)", "note": "No temperature can be given in RPBE. Perhaps lower in rev-vdW-DF2, r²SCAN+rVV10 and optB88-vdW. The precursor's carbon has no sink in the model's main runs, so any that stays shuts the face, and limits the growth by assumption. A lack of deposition by the precursor alone, or a window's upper end, is therefore no sign that it's stable. In the other limit, if its carbon can also become graphite with no barrier, which may be too easy, the precursor alone first goes on depositing at 50 °C in rev-vdW-DF2. Only bare C atoms and chains become graphite, so any other fragments can jam the face, and delay that by over 100 K.", "rev-vdW-DF2": 323.0, "r²SCAN+rVV10": 323.0, "optB88-vdW": 323.0}, {"member": "Cu(P(CH3)3)Cp", "note": "No temperature can be given in RPBE. With shared crowding, 698 K. As the precursor lands, a ligand already lets go of much of its hold on the metal, so its binding includes that, and its first barriers aren't those of the whole molecule. Whether a search finds such a form is partly chance, and can make similar precursors' binding differ by over 2 eV. The precursor's carbon has no sink in the model's main runs, so any that stays shuts the face, and limits the growth by assumption. A lack of deposition by the precursor alone, or a window's upper end, is therefore no sign that it's stable. In the other limit, if its carbon can also become graphite with no barrier, which may be too easy, the precursor alone first goes on depositing at 400 °C in rev-vdW-DF2. Only bare C atoms and chains become graphite, so any other fragments can jam the face, and delay that by over 100 K.", "rev-vdW-DF2": 673.0, "r²SCAN+rVV10": 673.0, "optB88-vdW": 673.0}, {"member": "Cu(acac)2", "note": "No temperature can be given in RPBE. With shared crowding, 748 K. As the precursor lands, a ligand already lets go of much of its hold on the metal, so its binding includes that, and its first barriers aren't those of the whole molecule. Whether a search finds such a form is partly chance, and can make similar precursors' binding differ by over 2 eV. The precursor's carbon has no sink in the model's main runs, so any that stays shuts the face, and limits the growth by assumption. A lack of deposition by the precursor alone, or a window's upper end, is therefore no sign that it's stable. In the other limit, if its carbon can also become graphite with no barrier, which may be too easy, the precursor alone first goes on depositing at 450 °C in rev-vdW-DF2. Only bare C atoms and chains become graphite, so any other fragments can jam the face, and delay that by over 100 K.", "rev-vdW-DF2": 723.0, "r²SCAN+rVV10": 723.0, "optB88-vdW": 723.0}, {"member": "Cu(dmap)2", "note": "No temperature can be given in RPBE. Perhaps lower in rev-vdW-DF2, r²SCAN+rVV10 and optB88-vdW. Published ALD with this precursor runs at 80 to 175 °C, so any deposition by itself there, and the unlimited growth that follows from it, are probably false. As the precursor lands, a ligand already lets go of much of its hold on the metal, so its binding includes that, and its first barriers aren't those of the whole molecule. Whether a search finds such a form is partly chance, and can make similar precursors' binding differ by over 2 eV. The precursor's carbon has no sink in the model's main runs, so any that stays shuts the face, and limits the growth by assumption. A lack of deposition by the precursor alone, or a window's upper end, is therefore no sign that it's stable. In the other limit, if its carbon can also become graphite with no barrier, which may be too easy, the precursor alone first goes on depositing at 50 °C in rev-vdW-DF2. Only bare C atoms and chains become graphite, so any other fragments can jam the face, and delay that by over 100 K.", "rev-vdW-DF2": 323.0, "r²SCAN+rVV10": 323.0, "optB88-vdW": 323.0}, {"member": "Cu(hfac)(cod)", "note": "No temperature can be given in RPBE. Perhaps lower in rev-vdW-DF2, r²SCAN+rVV10 and optB88-vdW. As the precursor lands, a ligand already lets go of much of its hold on the metal, so its binding includes that, and its first barriers aren't those of the whole molecule. Whether a search finds such a form is partly chance, and can make similar precursors' binding differ by over 2 eV. The precursor's carbon has no sink in the model's main runs, so any that stays shuts the face, and limits the growth by assumption. A lack of deposition by the precursor alone, or a window's upper end, is therefore no sign that it's stable. In the other limit, if its carbon can also become graphite with no barrier, which may be too easy, the precursor alone first goes on depositing at 50 °C in rev-vdW-DF2. Only bare C atoms and chains become graphite, so any other fragments can jam the face, and delay that by over 100 K.", "rev-vdW-DF2": 323.0, "r²SCAN+rVV10": 323.0, "optB88-vdW": 323.0}, {"member": "Cu(hfac)(vtms)", "note": "No temperature can be given in rev-vdW-DF2, r²SCAN+rVV10, optB88-vdW and RPBE. The precursor's carbon has no sink in the model's main runs, so any that stays shuts the face, and limits the growth by assumption. A lack of deposition by the precursor alone, or a window's upper end, is therefore no sign that it's stable. In the other limit, if its carbon can also become graphite with no barrier, which may be too easy, the precursor alone still stops up to 650 °C in rev-vdW-DF2. Other residues, or fragments that don't reach bare C, can still shut the face, so that is no sign of stability either."}, {"member": "Cu(hfac)2", "note": "No temperature can be given in rev-vdW-DF2, r²SCAN+rVV10, optB88-vdW and RPBE. As the precursor lands, a ligand already lets go of much of its hold on the metal, so its binding includes that, and its first barriers aren't those of the whole molecule. Whether a search finds such a form is partly chance, and can make similar precursors' binding differ by over 2 eV. The precursor's carbon has no sink in the model's main runs, so any that stays shuts the face, and limits the growth by assumption. A lack of deposition by the precursor alone, or a window's upper end, is therefore no sign that it's stable. In the other limit, if its carbon can also become graphite with no barrier, which may be too easy, the precursor alone still stops up to 650 °C in rev-vdW-DF2. Other residues, or fragments that don't reach bare C, can still shut the face, so that is no sign of stability either."}, {"member": "[Cu(Me-amd)]2", "note": "As the precursor lands, a ligand already lets go of much of its hold on the metal, so its binding includes that, and its first barriers aren't those of the whole molecule. Whether a search finds such a form is partly chance, and can make similar precursors' binding differ by over 2 eV. The precursor's carbon has no sink in the model's main runs, so any that stays shuts the face, and limits the growth by assumption. A lack of deposition by the precursor alone, or a window's upper end, is therefore no sign that it's stable. In the other limit, if its carbon can also become graphite with no barrier, which may be too easy, the precursor alone first goes on depositing at 125 °C in rev-vdW-DF2. Only bare C atoms and chains become graphite, so any other fragments can jam the face, and delay that by over 100 K.", "rev-vdW-DF2": 398.0, "r²SCAN+rVV10": 348.0, "optB88-vdW": 398.0, "RPBE": 698.0}, {"member": "[Cu(iPr-amd)]2", "note": "No temperature can be given in RPBE. Perhaps lower in rev-vdW-DF2, r²SCAN+rVV10 and optB88-vdW. As the precursor lands, a ligand already lets go of much of its hold on the metal, so its binding includes that, and its first barriers aren't those of the whole molecule. Whether a search finds such a form is partly chance, and can make similar precursors' binding differ by over 2 eV. The precursor's carbon has no sink in the model's main runs, so any that stays shuts the face, and limits the growth by assumption. A lack of deposition by the precursor alone, or a window's upper end, is therefore no sign that it's stable. In the other limit, if its carbon can also become graphite with no barrier, which may be too easy, the precursor alone first goes on depositing at 50 °C in rev-vdW-DF2. Only bare C atoms and chains become graphite, so any other fragments can jam the face, and delay that by over 100 K.", "rev-vdW-DF2": 323.0, "r²SCAN+rVV10": 323.0, "optB88-vdW": 323.0}], "agreement": {"margin": 25.0, "all methods but RPBE": {"on_each_member's_sign": {"agree": 7, "disagree": 0}, "on_each_pair's_order": {"agree": 11, "disagree": 0, "too_close_to_tell": 10}}, "all methods": {"on_each_member's_sign": {"agree": 7, "disagree": 0}, "on_each_pair's_order": {"agree": 11, "disagree": 0, "too_close_to_tell": 10}}, "r²SCAN+rVV10 against rev-vdW-DF2": {"on_each_member's_sign": {"agree": 7, "disagree": 0}, "on_each_pair's_order": {"agree": 11, "disagree": 0, "too_close_to_tell": 10}, "mean_difference": -7.14, "mean_absolute_difference_as_percent_of_the_mean_size": 1.6, "mean_absolute_difference_in_changes_between_members_as_percent_of_their_mean_size": 7.6}, "optB88-vdW against rev-vdW-DF2": {"on_each_member's_sign": {"agree": 7, "disagree": 0}, "on_each_pair's_order": {"agree": 15, "disagree": 0, "too_close_to_tell": 6}, "mean_difference": 0.0, "mean_absolute_difference_as_percent_of_the_mean_size": 0.0, "mean_absolute_difference_in_changes_between_members_as_percent_of_their_mean_size": 0.0}}}, {"quantity": "the width of the film's window of self-limited growth up to 400 °C, in K (25 for each temperature in it)", "methods_and_checks": ["Our own mean-field simulations of thermal ALD on one face of the film, every 25 °C from 50 to 650 °C, with rate constants from plane-wave DFT: rev-vdW-DF2's structures and vibrations, and each functional's single points. Doses are 10 Pa of the precursor for 2 s and 100 Pa of each co-reactant for 10 s. optB88-vdW is close kin to rev-vdW-DF2, and RPBE has no dispersion, which can give a molecule a false barrier to landing. The model has only the film's own surface and buries free carbon only where a quantity says so, so it can miss the decomposition that ends a real window. It assumes that by-products never return, so that an uphill cycle can run, that a dose of Si or B limits itself, and that just one layer of a compound film can react in a cycle, and mixes freely. It also assumes that H and a co-reactant's own species don't crowd the precursor's, though in DFT's layers they do. Many windows rest on that, so a note gives rev-vdW-DF2's value with shared crowding where it differs. Each cycle has its own list of steps, whose choice can change a carbon-bearing precursor's growth hundreds of times, and decide whether there is any. A full layer can jam, since a step's products need their whole size in it, which can give a false lack of growth. Growth can be very sensitive to those sizes: making one residue 7% smaller cut one cycle's a hundredfold, and giving fragments that differ only in H their own sizes, in place of one, moved some onsets by over 200 K, in several functionals alike. Growth counts as the film's where it's near its composition, the precursor doesn't go on depositing with its residues, and no one foreign solid stays favoured, with over one atom a nm² of its foreign elements on the face, through all the doses (in unlimited growth, the precursor's) of the last cycle, or of most of the last ones where they swing. One usually is after some dose, so a real film may be impure. Growth doesn't count as self-limited where a longer dose of the precursor, or of a co-reactant with Al or Zn, was found to raise the deposit steeply, to several layers. All four functionals put every checked deposition from a halide, a carbonyl or RuO4 too far uphill, by about half of its enthalpy's mean size, so a lack of growth, or etching, may be false even where they agree. This model missed our pass mark against published processes (70% of each outcome right, and temperatures within 50 K, better than guessing their median and 75% in order). So did an earlier version, whose cases guided its changes. It ran at its own doses, on flat faces, and is fitted to no case, but wasn't built blind to any. Growth counted, self-limited or not, at any temperature that the paper tried, unless one foreign solid stayed favoured. The figures are rev-vdW-DF2's. Its new cases are too few for a pass. Of 6 processes that grew the metal, it grew it in 3, but all of those are just old cases with one more dose. In 6 that grew an oxide or a nitride, it grew no metal, but nothing else either. For 7 precursors, its temperatures of decomposition were a mean 219 K from the published ones (42% of the absolute temperature; +162 K with its sign), or 120 K (23%; +40 K) if their carbon can become graphite, against 85 K for guessing their median. Many of the published ones are only upper bounds, and one is disputed. On the old cases, which are no test of the changes, it grew the metal in 19 of the 24 that did (RPBE in 4, and rev-vdW-DF2 in 2 if every adsorbate crowds every other), and wrongly in 3 of the 11 that didn't. It was off by 78 K (16%; +58 K) in 18 lowest reported temperatures of growth, against 47 K for guessing, and by 267 K (50%; +255 K) in 8 of decomposition, or 126 K (24%; +37 K) with graphite, against 86 K. Temperatures outside 50 to 650 °C count as those ends, and without graphite 9 of the 15 precursors didn't decompose below 650 °C. Most of the processes that grew the metal burn the ligands of Ru, Rh or Ir, and none confirms the model's growth from a chloride, or of a silicide or an aluminide. The model also missed our pass mark on published processes for Co, Cu, Ni, Pt, W and four nitrides, with no silicide or aluminide among them. They were listed beforehand, but the model was then changed after runs on closely related cycles, and a few weren't calculated. In rev-vdW-DF2 it grew the metal in 13 of 15 that did (7 if every adsorbate crowds every other, and 4 in RPBE), though two of those were only a Cu precursor's own decomposition. The count stayed at 13 until more of nitrogen's steps were added, which made it 14, but that came after these results had been seen, so the gain is no test. It grew the metal in just 2 of 12 more that had been set aside as poorer tests. It grew a conducting nitride in 2 of 10 that did, and only from 450 °C. Of 28 that gave an oxide, another nitride or nothing, it wrongly grew the conductor in 11 (4 with that crowding), and nothing in 14. With O₂ or O₃ as the only co-reactant, all 12 processes of Co, Cu, Ni and W really gave oxides, but it gave the metal in 7. It was off by a mean 122 K (23% of the absolute temperature; +89 K with its sign) in 11 lowest reported temperatures of growth, most of all on the nitrides, against 79 K for guessing their median. In 11 temperatures of decomposition, many only bounds and none on Cu or Ni, it was off by 264 K (51%; +264 K), or 135 K (26%; +84 K) with graphite, against 66 K. Those figures count as 650 °C the 2 that didn't grow below that, and the 7 that didn't decompose (1 with graphite)."], "members": [{"member": "Cu(P(CH3)3)(acac)", "note": "The precursor's carbon has no sink in the model's main runs, so any that stays shuts the face, and limits the growth by assumption. A lack of deposition by the precursor alone, or a window's upper end, is therefore no sign that it's stable. In the other limit, if its carbon can also become graphite with no barrier, which may be too easy, the precursor alone first goes on depositing at 50 °C in rev-vdW-DF2. Only bare C atoms and chains become graphite, so any other fragments can jam the face, and delay that by over 100 K. Growth counts as self-limited at 425 to 625 °C in rev-vdW-DF2; 450 to 650 °C in r²SCAN+rVV10; 500 to 625 °C in optB88-vdW, though it's unlimited at a lower temperature. Only thresholds tell the two apart, so it may still rise in step with the dose. At 325 °C in r²SCAN+rVV10 the cycles don't settle, but swing, and their mean is given. Such swings need the model's uniform layer, and may not be real.", "rev-vdW-DF2": 0.0, "r²SCAN+rVV10": 0.0, "optB88-vdW": 0.0, "RPBE": 0.0}, {"member": "Cu(P(CH3)3)Cp", "note": "With shared crowding, 50 K. The model keeps such atoms on top, for another dose to remove, so a real film may be less pure, or that solid. As the precursor lands, a ligand already lets go of much of its hold on the metal, so its binding includes that, and its first barriers aren't those of the whole molecule. Whether a search finds such a form is partly chance, and can make similar precursors' binding differ by over 2 eV. The precursor's carbon has no sink in the model's main runs, so any that stays shuts the face, and limits the growth by assumption. A lack of deposition by the precursor alone, or a window's upper end, is therefore no sign that it's stable. In the other limit, if its carbon can also become graphite with no barrier, which may be too easy, the precursor alone first goes on depositing at 400 °C in rev-vdW-DF2. Only bare C atoms and chains become graphite, so any other fragments can jam the face, and delay that by over 100 K.", "rev-vdW-DF2": 75.0, "r²SCAN+rVV10": 125.0, "optB88-vdW": 0.0, "RPBE": 0.0}, {"member": "Cu(acac)2", "note": "As the precursor lands, a ligand already lets go of much of its hold on the metal, so its binding includes that, and its first barriers aren't those of the whole molecule. Whether a search finds such a form is partly chance, and can make similar precursors' binding differ by over 2 eV. The precursor's carbon has no sink in the model's main runs, so any that stays shuts the face, and limits the growth by assumption. A lack of deposition by the precursor alone, or a window's upper end, is therefore no sign that it's stable. In the other limit, if its carbon can also become graphite with no barrier, which may be too easy, the precursor alone first goes on depositing at 450 °C in rev-vdW-DF2. Only bare C atoms and chains become graphite, so any other fragments can jam the face, and delay that by over 100 K. ", "rev-vdW-DF2": 275.0, "r²SCAN+rVV10": 275.0, "optB88-vdW": 175.0, "RPBE": 0.0}, {"member": "Cu(dmap)2", "note": "Published ALD with this precursor runs at 80 to 175 °C, so any deposition by itself there, and the unlimited growth that follows from it, are probably false. As the precursor lands, a ligand already lets go of much of its hold on the metal, so its binding includes that, and its first barriers aren't those of the whole molecule. Whether a search finds such a form is partly chance, and can make similar precursors' binding differ by over 2 eV. The precursor's carbon has no sink in the model's main runs, so any that stays shuts the face, and limits the growth by assumption. A lack of deposition by the precursor alone, or a window's upper end, is therefore no sign that it's stable. In the other limit, if its carbon can also become graphite with no barrier, which may be too easy, the precursor alone first goes on depositing at 50 °C in rev-vdW-DF2. Only bare C atoms and chains become graphite, so any other fragments can jam the face, and delay that by over 100 K.", "rev-vdW-DF2": 0.0, "r²SCAN+rVV10": 0.0, "optB88-vdW": 0.0, "RPBE": 0.0}, {"member": "Cu(hfac)(cod)", "note": "With shared crowding, 125 K. At 350 °C rev-vdW-DF2 favours solid C after Cu(hfac)(cod), by 1.81 eV an atom. The model keeps such atoms on top, for another dose to remove, so a real film may be less pure, or that solid. As the precursor lands, a ligand already lets go of much of its hold on the metal, so its binding includes that, and its first barriers aren't those of the whole molecule. Whether a search finds such a form is partly chance, and can make similar precursors' binding differ by over 2 eV. The precursor's carbon has no sink in the model's main runs, so any that stays shuts the face, and limits the growth by assumption. A lack of deposition by the precursor alone, or a window's upper end, is therefore no sign that it's stable. In the other limit, if its carbon can also become graphite with no barrier, which may be too easy, the precursor alone first goes on depositing at 50 °C in rev-vdW-DF2. Only bare C atoms and chains become graphite, so any other fragments can jam the face, and delay that by over 100 K. Growth counts as self-limited at 275 to 650 °C in rev-vdW-DF2; 200 to 650 °C in r²SCAN+rVV10; 275 and 350 °C in optB88-vdW, though it's unlimited at a lower temperature. Only thresholds tell the two apart, so it may still rise in step with the dose. ", "rev-vdW-DF2": 150.0, "r²SCAN+rVV10": 200.0, "optB88-vdW": 0.0, "RPBE": 0.0}, {"member": "Cu(hfac)(vtms)", "note": "The model keeps such atoms on top, for another dose to remove, so a real film may be less pure, or that solid. The precursor's carbon has no sink in the model's main runs, so any that stays shuts the face, and limits the growth by assumption. A lack of deposition by the precursor alone, or a window's upper end, is therefore no sign that it's stable. In the other limit, if its carbon can also become graphite with no barrier, which may be too easy, the precursor alone still stops up to 650 °C in rev-vdW-DF2. Other residues, or fragments that don't reach bare C, can still shut the face, so that is no sign of stability either.", "RPBE": 0.0}, {"member": "Cu(hfac)2", "note": "With shared crowding, 275 K. At 200 °C rev-vdW-DF2 favours solid C after Cu(hfac)2, by 1.97 eV an atom. The model keeps such atoms on top, for another dose to remove, so a real film may be less pure, or that solid. As the precursor lands, a ligand already lets go of much of its hold on the metal, so its binding includes that, and its first barriers aren't those of the whole molecule. Whether a search finds such a form is partly chance, and can make similar precursors' binding differ by over 2 eV. The precursor's carbon has no sink in the model's main runs, so any that stays shuts the face, and limits the growth by assumption. A lack of deposition by the precursor alone, or a window's upper end, is therefore no sign that it's stable. In the other limit, if its carbon can also become graphite with no barrier, which may be too easy, the precursor alone still stops up to 650 °C in rev-vdW-DF2. Other residues, or fragments that don't reach bare C, can still shut the face, so that is no sign of stability either. At 100 °C in r²SCAN+rVV10, where no growth is given, Cu starts to deposit within 200 more cycles, though perhaps not as the pure film. A functional was run so long at one temperature at most, so growth may start late at others too.", "RPBE": 0.0}, {"member": "[Cu(Me-amd)]2", "note": "As the precursor lands, a ligand already lets go of much of its hold on the metal, so its binding includes that, and its first barriers aren't those of the whole molecule. Whether a search finds such a form is partly chance, and can make similar precursors' binding differ by over 2 eV. The precursor's carbon has no sink in the model's main runs, so any that stays shuts the face, and limits the growth by assumption. A lack of deposition by the precursor alone, or a window's upper end, is therefore no sign that it's stable. In the other limit, if its carbon can also become graphite with no barrier, which may be too easy, the precursor alone first goes on depositing at 125 °C in rev-vdW-DF2. Only bare C atoms and chains become graphite, so any other fragments can jam the face, and delay that by over 100 K. Growth counts as self-limited at 125 °C in optB88-vdW, though it's unlimited at a lower temperature. Only thresholds tell the two apart, so it may still rise in step with the dose.", "rev-vdW-DF2": 75.0, "r²SCAN+rVV10": 50.0, "optB88-vdW": 25.0, "RPBE": 0.0}, {"member": "[Cu(iPr-amd)]2", "note": "With shared crowding, 25 K. As the precursor lands, a ligand already lets go of much of its hold on the metal, so its binding includes that, and its first barriers aren't those of the whole molecule. Whether a search finds such a form is partly chance, and can make similar precursors' binding differ by over 2 eV. The precursor's carbon has no sink in the model's main runs, so any that stays shuts the face, and limits the growth by assumption. A lack of deposition by the precursor alone, or a window's upper end, is therefore no sign that it's stable. In the other limit, if its carbon can also become graphite with no barrier, which may be too easy, the precursor alone first goes on depositing at 50 °C in rev-vdW-DF2. Only bare C atoms and chains become graphite, so any other fragments can jam the face, and delay that by over 100 K.", "rev-vdW-DF2": 0.0, "r²SCAN+rVV10": 25.0, "optB88-vdW": 25.0, "RPBE": 0.0}, {"member": "[CuCl]3", "note": "For this halide the functionals may err downhill. rev-vdW-DF2's enthalpy of 1/4 [CuCl]4(g) → Cu(s) + 1/2 Cl2(g) at 25 °C is 0.72 eV, 28% under ωB97M-V's 1.00 (which uses the metal's measured sublimation), and optB88-vdW's is near it. So their growth, above all by the precursor alone, may be false or begin too cold. In rev-vdW-DF2 CuCl's dose is over 10,000 times its vapour pressure at 50 °C, so it would probably just condense there. The model doesn't let it, so any growth there may be false. Growth counts as self-limited at 500 to 575 °C in rev-vdW-DF2; 575 to 600 °C in r²SCAN+rVV10, though it's unlimited at a lower temperature. Only thresholds tell the two apart, so it may still rise in step with the dose.", "rev-vdW-DF2": 0.0, "r²SCAN+rVV10": 0.0, "optB88-vdW": 0.0, "RPBE": 0.0}, {"member": "[CuI]3", "note": "For this halide the functionals may err downhill. rev-vdW-DF2's enthalpy of 1/4 [CuI]4(g) → Cu(s) + 1/2 I2(g) at 25 °C is 0.16 eV, 62% under ωB97M-V's 0.42 (which uses the metal's measured sublimation), and optB88-vdW's is near it. So their growth, above all by the precursor alone, may be false or begin too cold. In rev-vdW-DF2 CuI's dose is over 10,000 times its vapour pressure at 50 to 175 °C, so it would probably just condense there. The model doesn't let it, so any growth there may be false.", "rev-vdW-DF2": 0.0, "r²SCAN+rVV10": 0.0, "optB88-vdW": 0.0, "RPBE": 0.0}]}]}